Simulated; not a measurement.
{"formula": "PdTa4S8", "space_group": "P6_3/mmc", "property": "magnetic moments under pressure", "method": {"name": "r²SCAN, from cells of slightly less and more volume with the shape and atoms relaxed, at 0 K", "program": "dft", "known_error": "In our tests of r²SCAN on three strongly magnetic metals, the net moment's fall with pressure was within 12% of the measured one in two of them, but three times too small in YFe₂, and in 29 crystals whose d ln m/d ln V was 1 or more, another meta-GGA found no magnetic order in half, and typically differed by a factor of two in the rest."}, "notes": ["The values leave out spin–orbit coupling.", "The remaining notes are on the crystal's structure and ground state.", "r²SCAN can give a metal moments that are too large, or that the real one lacks, and can choose the wrong order."], "caution": "Some of these results are doubtful; see the notes after them.", "values": {"log_moment_slope_with_log_volume": null, "hydrostatic_bulk_modulus_GPa": 72.2}, "structure": {"cell": {"a": 6.688, "c": 12.432}, "sites": [["Pd", "2a", 0, 0, 0], ["Ta", "2b", 0, 0, 0.25], ["Ta", "6h", 0.4925, 0.985, 0.25], ["S", "4f", "1/3", "2/3", 0.1199], ["S", "12k", 0.1692, 0.3384, 0.6275]], "relaxed_in": "r²SCAN", "starting_structure": "a guess, made by putting other elements into another crystal's structure, and relaxing or resizing it with learned potentials"}, "ground_state": {"method": "r²SCAN", "program": "dft", "energy_above_hull_meV_per_atom": 0, "magnetic_order": "ferromagnetic"}, "notes_on_the_results": {"notes": ["With 2% less and more volume (steps of 0.02 in ln V), and the shape and atoms relaxed, in the same magnetic order, the pressure changes by +1.53 and −1.36 GPa, which is a bulk modulus of 72.2 GPa. Each 1% of volume changes a by 0.19% and c by 0.62%.", "The integral of the spin density's size, which is 0.11 μB per atom, changes by −8.27% when squeezed and by +3.72% when stretched. Those make no single slope, as where the spin state changes. The squeezed side alone gives a d ln m/d ln V of 4.13 and the stretched side 1.86, and neither counts as a result."]}, "run_times": {"this_property": ["r²SCAN relaxation in a fixed cell, 6 runs (26 atoms, 180 k-points, spin-polarised): from 50 s (3 steps) to 4.3 min (5 steps) on 16 vCPUs, summing to 15 min."]}}